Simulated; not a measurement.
{"formula": "Nb5B2As", "space_group": "I4/mcm", "property": "orbital make-up of the electronic states", "method": {"name": "r²SCAN, with Löwdin's projections of the states", "program": "our DFT code", "known_error": "In our tests on 61 crystals, our DFT code and VASP agreed within 0.05 eV on a centre and 1 point on a share nine times in ten, but another choice of orbitals often changes a share by 10 to 60% of itself, and typically moves a centre by 0.1 eV, or by 0.3 for an early metal's d and 0.7 for a metal's p."}, "notes": ["Our DFT code projects the states on free atoms' orbitals, made orthogonal by Löwdin's method, and our own script averages over energy, so counts and shares are approximate.", "A shell's centre is the mean energy of the middle 80% of its filled states, over all its element's atoms, and its marks are the means around their 10% and 90% points. Its count includes its share of the bonds, so a formally empty shell has one too.", "Energies are from the Fermi level, and states are counted down to −17 eV. A shell may have gaps between its marks, so its centre is a mean and needn't be a level. Weight in a distant band can pull a mark far out, and the centre too.", "Densities of states are of both spins, and are converged to about 5%, except beside narrow peaks and in dips. Those at the Fermi level are averaged over about 0.1 eV, so beside a steep edge they take in its tail.", "The rest of the states lies in shells that aren't named, such as most elements' outer s, or in no orbital, as between the atoms. Most metals' empty p shells aren't projected on, so their neighbours' counts and shares take in part of that weight."], "structure": {"cell": {"a": 6.266, "c": 11.655}, "sites": [["Nb", "4c", 0, 0, 0], ["Nb", "16l", 0.1668, 0.6668, 0.1375], ["B", "8h", 0.3851, 0.8851, 0], ["As", "4a", 0, 0, 0.25]], "relaxed_in": "r²SCAN", "starting_structure": "a calculated one from the Alexandria database"}, "values": {"filled_shells": {"Nb 4d": {"electrons_per_atom": 4.2, "centre_eV": -2.66, "lower_mark_eV": -6.3, "upper_mark_eV": -0.9}, "B 2p": {"electrons_per_atom": 2.5, "centre_eV": -3.48, "lower_mark_eV": -6.3, "upper_mark_eV": -1.6}, "As 4s": {"electrons_per_atom": 1.4, "centre_eV": -12.73, "lower_mark_eV": -13.0, "upper_mark_eV": -9.6}, "As 4p": {"electrons_per_atom": 3.5, "centre_eV": -4.94, "lower_mark_eV": -6.1, "upper_mark_eV": -2.8}}, "states_at_the_fermi_level_per_eV_per_atom": 0.25, "mean_states_per_eV_per_atom_in_ranges_from_the_fermi_level": {"−1.5 to 0 eV": 0.49, "−0.3 to 0 eV": 0.16, "0 to 0.3 eV": 0.36, "0 to 1.5 eV": 0.48}, "shares_at_the_fermi_level_percent": {"Nb 4d": 89, "B 2p": 5, "As 4p": 1, "the rest": 4}, "states_at_the_fermi_level_per_eV_per_atom_of_its_element": {"Nb 4d": 0.35, "B 2p": 0.052, "As 4s": 0.006, "As 4p": 0.024}}, "ground_state": {"method": "r²SCAN", "program": "our DFT code", "energy_above_hull_meV_per_atom": 0, "magnetic_order": "none"}, "notes_on_the_results": {"notes": ["Within 1.5 eV of the Fermi level the density of states, per eV and atom and averaged over about 0.1 eV, is highest (0.94) at the lower end of that range. Within 1.5 eV of the Fermi level it is lowest (0.14) at −0.20 eV."]}, "run_times": {"this_property": ["Our DFT code, r²SCAN single point with density of states (16 atoms, 7×7×7 k-mesh, 12×12×12 k-mesh for the density of states): 27 s on 16 vCPUs (AMD EPYC)."]}}